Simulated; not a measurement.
{"formula": "BaMoF6", "space_group": "P-1", "property": "surface energy and band edges", "of": {"face": "(1 0 -1)", "termination": "F, with F at 0.36 Å, F at 1.08 Å and BaMo at 1.46 Å beneath it as cut"}, "method": {"name": "r²SCAN+U (U = 2.7 eV on Mo) on a slab, with HSE06 for the band edges that are marked so", "program": "dft", "known_error": "Magnets with a gap are untested, and on ten faces of other crystals ionisation energies were on average 0.8 eV too low in r²SCAN and 0.4 eV off in HSE06, and up to 1.7 and 1.1 too low. No slab in those tests had a U."}, "notes": ["The slab was started in the crystal's magnetic order, and no other was tried at the face.", "The band edges are the crystal's own, and leave out the face's states in the gap.", "The moments are sizes, for each element's outermost atoms, however deep those lie. Each is within a sphere whose radius is about 0.4 of its atom's shortest bond, so a change in that bond at the face changes the value by that alone.", "The cut breaks 12.6 Ba–F (2.76 to 2.82 Å) bonds per nm², for the two new faces together.", "The slab is bare and stoichiometric. A learned potential (PET-OMat) chose its cut and starting positions, from which r²SCAN+U relaxed it, with its middle held. A reconstruction may have been missed.", "The remaining notes are on the crystal's structure and ground state.", "The gap in r²SCAN+U may be too narrow, but a U on Mo or W can also open a gap in a crystal that is really a metal.", "r²SCAN+U can choose the wrong magnetic order, or give one to a crystal that really has none.", "With a U, an order of the d orbitals can distort a crystal far more than it really does."], "caution": "Some of these results are doubtful; see the notes after them.", "values": {"surface_energy_J_per_m2": 0.26, "ionisation_energy_eV": 7.09, "electron_affinity_eV": 5.09, "ionisation_energy_hse06_eV": 7.1, "electron_affinity_hse06_eV": 4.86, "gap_at_face_eV": 1.62, "filled_surface_states_above_valence_top_eV": 0.38, "tensile_surface_stress_averaged_over_directions_N_per_m": 0.8, "outer_atoms_move_out_from_slab_middle_A": {"F": -0.01}, "moment_within_spheres_of_topmost_atoms_μB": {"Mo": 1.07}, "their_moment_within_spheres_in_the_crystal_μB": {"Mo": 1.1}}, "structure": {"cell": {"a": 4.779, "b": 4.976, "c": 5.019, "alpha": 96.97, "beta": 97.14, "gamma": 97.62}, "sites": [["Ba", "1a", 0, 0, 0], ["Mo", "1h", 0.5, 0.5, 0.5], ["F", "2i", 0.1662, 0.5687, 0.2698], ["F", "2i", 0.2682, 0.1707, 0.5674], ["F", "2i", 0.4355, 0.7395, 0.8339]], "relaxed_in": "r²SCAN+U (U = 2.7 eV on Mo)", "starting_structure": "a calculated one, made by putting other elements into a structure from the Materials Project or the Crystallography Open Database and relaxing it with the learned potential PET-OMat", "slab": {"atoms": 40, "thickness_A": 18.3, "surface_cell": {"a": 4.98, "b": 6.49, "gamma": 79.0}}}, "ground_state": {"method": "r²SCAN+U", "program": "dft", "energy_above_hull_meV_per_atom": 0, "magnetic_order": "ferromagnetic", "kind_of_order_is_decided_in_this_method": false}, "notes_on_the_results": {"notes": ["In HSE06 the crystal and the slab may have their open shells in different states, so its band edges are less sure.", "In the slab's middle, the orbitals that have a U started from the crystal's own filling. Near its faces they went on from a thinner slab's, which had started from that too. The free atoms were slightly shaken. Some or all of the outer Mo ions ended in another filling than the crystal's. The outer ions' other fillings weren't searched, and one may lie lower.", "The remaining notes are on the crystal's structure and ground state.", "The crystal's relaxation began in space group R-3m with 8 atoms in the primitive cell, and didn't keep that symmetry.", "The magnetic order is undecided, since the lowest states are too close to rank with confidence.", "The gap depends on the order: in r²SCAN+U and on the same k-points, another state, with opposed spins and no net moment, has a gap that is 0.09 eV wider."]}, "run_times": {"this_property": ["The learned potential PET-OMat, first guess at the structure, which DFT may not use (8 atoms): 6 s on 4 vCPUs (AMD EPYC).", "The learned potential PET-OMat, screening and relaxations of candidate slabs, 3 runs (at most 96 atoms): from 45 s (1 face) to 7.3 min (20 faces) on 16 vCPUs (AMD EPYC), summing to 10 min.", "r²SCAN+U relaxation in a fixed cell, 9 runs (spin-polarised): from 13 s (8 atoms, 112 k-points, 6 steps) to 1.8 min (40 atoms, 12 k-points, cell with vacuum, 8 steps) on 16 vCPUs (AMD EPYC), summing to 9.5 min.", "r²SCAN+U single point, 6 runs (spin-polarised): from 15 s (8 atoms, 112 k-points) to 36 s (24 atoms, 6 k-points, cell with vacuum) on 4 vCPUs (AMD EPYC), summing to 2.5 min.", "r²SCAN+U single point, 6 runs (spin-polarised, cell with vacuum): from 26 s (24 atoms, 16 k-points) to 64 s (40 atoms, 20 k-points) on 16 vCPUs (AMD EPYC), summing to 4.2 min.", "r²SCAN+U single point with band energies, 3 runs (40 atoms, bands at 29 k-points, spin-polarised, cell with vacuum): from 1.8 min to 2.1 min (both of those: 20 k-points) on 16 vCPUs (AMD EPYC), summing to 5.9 min.", "r²SCAN+U single point with band energies (8 atoms, 60 k-points, bands at 1 k-point, spin-polarised): 9 s on 4 vCPUs (AMD EPYC).", "HSE06 single point with band energies, 2 runs (8 atoms, 60 k-points, bands at 3 k-points, spin-polarised): 26 s each on 16 vCPUs (AMD EPYC).", "PBEsol+U single point, 2 runs (8 atoms, 3×3×3 k-mesh, spin-polarised): 5 to 8 s each on 4 vCPUs (AMD EPYC).", "PBEsol+U search for the lowest filling of the orbitals (8 atoms, 3×3×3 k-mesh, spin-polarised, light settings): 27 s on 4 vCPUs (AMD EPYC).", "HSE06 single point, 3 runs (24 atoms, 6 k-points, spin-polarised, cell with vacuum): 8.0 to 12 min each on 16 vCPUs (AMD EPYC), summing to 31 min.", "Together these used 17 vCPU-hours.", "These runs were for 3 cuts of its faces together."]}}